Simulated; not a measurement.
{"formula": "NiCo2AsO6", "space_group": "R3", "property": "effective masses", "method": {"name": "r²SCAN+U without spin–orbit coupling or phonons, as the bare bands' conductivity masses, averaged over each edge's carriers at 300 K", "program": "The DFT code and BoltzTraP2 26.3.1"}, "notes": ["A carrier's mass is the harmonic mean over directions.", "The distance to the next band is the least at one k-point, among the states within 0.1 eV of the edge.", "The moments are held in their order, which a real crystal may have lost at 300 K. Another order, even of nearly the same energy, can halve or double a heavy mass.", "These masses can depend strongly on the U, and with the same U two codes differed by a quarter in one of our tests. Real carriers in such a crystal may hop as small polarons, which are left out.", "The remaining notes are on the crystal's structure and ground state.", "In our tests on oxides, the gap in r²SCAN with a U missed measured ones by 0.5 eV on average, and was about as often too wide as too narrow.", "r²SCAN+U can choose the wrong magnetic order, or give one to a crystal that really has none."], "caution": "Some of these results are doubtful; see the notes after them.", "values": {"electron_mass_mₑ": 11, "electron_masses_by_direction_mₑ": {"in the ab plane": 8.5, "along c": 26}, "electron_density_of_states_mass_mₑ": 22, "effective_density_of_conduction_states_at_300_K_per_cm3": 2.5e+21, "distance_to_the_next_conduction_band_of_its_spin_eV": 0.0, "hole_mass_mₑ": 8.4, "hole_masses_by_direction_mₑ": {"in the ab plane": 7.2, "along c": 13}, "hole_density_of_states_mass_mₑ": 15, "effective_density_of_valence_states_at_300_K_per_cm3": 1.4e+21, "distance_to_the_next_valence_band_of_its_spin_eV": 0.0}, "structure": {"cell": {"a": 4.903, "c": 13.697}, "sites": [["Ni", "3a", 0, 0, 0], ["Co", "3a", 0, 0, 0.1985], ["Co", "3a", 0, 0, 0.721], ["As", "3a", 0, 0, 0.5173], ["O", "9b", 0.006, 0.375, 0.7815], ["O", "9b", 0.0401, 0.6813, 0.2666]], "relaxed_in": "r²SCAN+U (U = 2.4 eV on Ni and 2.3 eV on Co)", "starting_structure": "a calculated one from the Alexandria database"}, "ground_state": {"method": "r²SCAN+U", "program": "dft", "energy_above_hull_meV_per_atom": 41, "magnetic_order": "antiferromagnetic"}, "notes_on_the_results": {"notes": ["The magnetic cell is twice as large as the crystal's primitive cell. That folds the bands, so the next band can be the same one, brought from another wavevector."], "on_the_method": {"known_error": "We have no test on magnets or on bands as narrow as its electrons' and holes', whose masses depend strongly on the functional and the U, and whose real carriers often hop as small polarons."}}, "run_times": {"this_property": ["r²SCAN+U single point with band energies, 5 runs (20 atoms, 256 k-points, spin-polarised): from 17 s (bands at 2 k-points) to 94 s (bands at 320 k-points) on 16 vCPUs (AMD EPYC), summing to 5.0 min.", "BoltzTraP2, band interpolation and Boltzmann transport (20 atoms, 18 bands, 322 irreducible k-points): 7 s on 4 vCPUs (AMD EPYC).", "Together these used 80 vCPU-minutes."]}}